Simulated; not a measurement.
{"formula": "InRuI6", "space_group": "C2", "property": "electric field gradients and quadrupole couplings", "method": {"name": "r²SCAN+rVV10", "program": "dft", "known_error": "In our tests on 74 crystals, none a known magnet or with a U, 83 quadrupole couplings lay typically 10% from the measured ones, but small ones can be far off, and in four salts with nearly degenerate d orbitals Fe's Mössbauer splittings were mostly 1.6 to 3 times too large."}, "notes": ["The gradients are for atoms at rest. Vzz is the tensor's principal value of largest size. A coupling is the size of eQVzz/h, for the isotope's tabulated quadrupole moment Q (Stone, IAEA, INDC(NDS)-0833, 2021). A site's number counts its element's sites in the structure's order.", "Spin–orbit coupling is left out, which can move the gradients at and beside In and I. In our tests it moved some heavy elements' by next to nothing, and Bi's in Bi₂Se₃ by over half.", "The remaining notes are on the crystal's structure and ground state.", "The ground state's two gaps alone don't show whether spin–orbit coupling has inverted the bands.", "Without a U, the gap in r²SCAN+rVV10 of a compound with moments on an open d shell can be several times too narrow.", "The magnetic orders were compared without spin–orbit coupling, which is strong on Ru, and can change which is lowest.", "r²SCAN+rVV10 can choose the wrong magnetic order, or give one to a crystal that really has none."], "caution": "The crystal's structure or ground state is in some doubt; see the notes after the results.", "structure": {"cell": {"a": 7.084, "b": 12.358, "c": 6.996, "beta": 108.96}, "sites": [["In", "2a", 0, 0, 0], ["Ru", "2a", 0, 0.6706, 0], ["I", "4c", 0.2257, 0.8231, 0.2438], ["I", "4c", 0.2337, 0.6673, 0.764], ["I", "4c", 0.2333, 0.5154, 0.2403]], "relaxed_in": "r²SCAN+rVV10", "starting_structure": "a guess, made by putting other elements into another crystal's structure, and relaxing or resizing it with learned potentials"}, "values": {"sites": {"In": {"Vzz_1e21_V_per_m2": 2.36, "asymmetry": 0.44, "isotope": "115In", "quadrupole_coupling_size_MHz": 44.1, "highest_NQR_line_MHz": 7.23}, "Ru": {"Vzz_1e21_V_per_m2": -16.2, "asymmetry": 0.06, "isotope": "101Ru", "quadrupole_coupling_size_MHz": 180, "highest_NQR_line_MHz": 54.1}, "I1": {"Vzz_1e21_V_per_m2": -49.4, "asymmetry": 0.42, "isotope": "127I", "quadrupole_coupling_size_MHz": 822, "highest_NQR_line_MHz": 239}, "I2": {"Vzz_1e21_V_per_m2": -48.6, "asymmetry": 0.55, "isotope": "127I", "quadrupole_coupling_size_MHz": 809, "highest_NQR_line_MHz": 230}, "I3": {"Vzz_1e21_V_per_m2": -49.6, "asymmetry": 0.44, "Vzz_axis": "at 90° to its shortest bond (to Ru)", "isotope": "127I", "quadrupole_coupling_size_MHz": 825, "highest_NQR_line_MHz": 239}}}, "ground_state": {"method": "r²SCAN+rVV10", "program": "dft", "energy_above_hull_meV_per_atom": 2, "magnetic_order": "ferromagnetic", "kind_of_order_is_decided_in_this_method": false}, "notes_on_the_results": {"notes": ["By Löwdin's projections, I1's p orbital along the axis of Vzz holds 1.94 electrons, and the two across it 1.61 each on average; I2's p orbital along the axis of Vzz holds 1.94 electrons, and the two across it 1.61 each on average; I3's p orbital along the axis of Vzz holds 1.95 electrons, and the two across it 1.61 each on average. These counts move charge from anions to cations, so they compare only between sites with like neighbours, and to about 0.03 electron. In our tests such counts followed large changes of a gradient, but not always those of about 10%.", "The gradients are those of the magnetic state, whose order, uneven filling of the orbitals or slight distortion can give a site a gradient or an asymmetry that the structure's symmetry forbids. Where it makes a site's atoms differ, the largest is given. Vzz runs from −49.4 to −37.8 at I1 and from −48.6 to −35.5 at I2. An NQR line leaves out the hyperfine field of that order, which would split it.", "The remaining notes are on the crystal's structure and ground state.", "The magnetic order is undecided, since an order that lay near or below parallel spins in rougher runs has no final run on this structure.", "A distortion to a lower symmetry strains the crystal by up to 0.8% and shifts atoms by up to 0.05 Å, which is averaged out in the structure that is given."]}, "run_times": {"this_property": ["r²SCAN+rVV10 single point with electric field gradients (16 atoms, 80 k-points, spin-polarised): 4.0 min on 16 vCPUs (Intel Xeon).", "r²SCAN+rVV10 single point (16 atoms, 80 k-points, spin-polarised): 90 s on 16 vCPUs (AMD EPYC).", "Together these used 87 vCPU-minutes."]}}